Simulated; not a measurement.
{"formula": "CsLi2(OH)3", "space_group": "P2_1/m", "property": "lattice thermal conductivity", "of": {"temperature_K": 300}, "method": {"name": "the phonons' Boltzmann equation with three-phonon, four-phonon and isotope scattering, and wave-like tunnelling between branches, on forces from r²SCAN", "program": "The DFT code, phono3py 4.13 and FourPhonon 1.3, with our own scripts for the force constants", "known_error": "In our tests near 300 K, some in PBEsol, crystals that were too anharmonic for this method or had imaginary modes came out at 0.3 to 4 times the measured value."}, "notes": ["Wavevectors q are in the reciprocal axes of the conventional cell.", "The remaining notes are on the crystal's structure and ground state.", "The gap in r²SCAN is typically 20 to 30% too narrow, by our tests."], "caution": "Some of these results are doubtful; see the notes after them.", "structure": {"cell": {"a": 6.353, "b": 5.291, "c": 6.32, "beta": 106.17}, "sites": [["Cs", "2e", 0.2253, 0.25, 0.3436], ["Li", "4f", 0.3155, 0.5036, 0.8497], ["O", "2e", 0.0906, 0.25, 0.8163], ["O", "2e", 0.5705, 0.25, 0.9022], ["O", "2e", 0.712, 0.25, 0.3818], ["H", "2e", -0.0314, 0.25, 0.878], ["H", "2e", 0.6157, 0.25, 0.7692], ["H", "2e", 0.8409, 0.25, 0.5067]], "relaxed_in": "r²SCAN", "starting_structure": "a measured one from the Crystallography Open Database"}, "values": {"conductivity_W_per_m_K": null}, "ground_state": {"method": "r²SCAN", "program": "dft", "energy_above_hull_meV_per_atom": 0, "magnetic_order": "none"}, "notes_on_the_results": {"notes": ["The conductivity isn't settled, since the calculation gives its phonons a mean width of 28.8% of their frequencies, counting none as over 100%, which is too wide for the method, whose limit is 8%. That width may be the method's error, since the crystal has stiff bonds, with phonons up to 3821 cm⁻¹, and where such bonds swing, as in a molecular ion, this method can overstate four-phonon scattering. Without four-phonon scattering, whose calculated rates are unsure once they are so high, the mean width would be 4.1%. The fitted force constants give no imaginary phonon.", "The solution itself came to 2.04 W/(m K), as a mean over directions. That and the figures below may be far off, and count as no values. In our tests, crystals that were too anharmonic mostly came out at 0.4 to 0.9 times their measured conductivities, but CuI at 4 times. The force constants were fitted to the forces in 78 randomly displaced supercells, with Born charges found by perturbation theory with r²SCAN.", "By direction, the solution came to 2.36 W/(m K) along a, 1.72 along b and 2.36 along c, and its principal values are 1.65, 1.72 and 2.76. The lowest lies 37° from the normal to b and c.", "The heat capacity is 2.43 MJ/(m³ K). In displacements as large as classical thermal motion's, the cubic forces are 27% of the harmonic ones. The strongest bonds set that figure, which says little of a loosely held atom. Over all the modes, most of which carry little heat, the phonons' widths are on average 28.8% of their frequencies, and would be 4.1% without four-phonon scattering. Four-phonon collisions make 53% of the scattering of those that carry the heat.", "Half of the heat is carried by phonons below 38 cm⁻¹, and nine tenths below 204, in a spectrum that reaches 3821 and whose widest gap runs from 865 to 3675. Half is carried by free paths of over 10 nm, in modes that hold 0.53% of the heat capacity. Half is carried by phonons that are faster than 2.2 km/s, and half by those that live longer than 5.3 ps. These medians follow whichever modes still carry the heat, so more scattering can raise them.", "By frequency, in steps of 25 cm⁻¹ from zero, the shares of the heat are 16, 50, 8, 1, 4, 3, 2, 3, 5 and 3%, with 5% above 250. By branch, counted from the lowest at each wavevector, the first 6 carry 23, 22, 26, 1, 2 and 2%, and the other 48 together 25%.", "These are the 8 modes with the largest shares of the heat on this mesh of 441 wavevectors, each with its number of equivalent wavevectors, its frequency, speed and lifetime, and their joint share: branch 3 at q = (0, 1/9, 0), ×2, 33 cm⁻¹, 4.4 km/s, 16 ps, 6.2%; branch 3 at q = (1/7, 1/9, 0), ×4, 41 cm⁻¹, 3.6 km/s, 7.0 ps, 3.5%; branch 3 at q = (1/7, 0, 0), ×2, 29 cm⁻¹, 3.5 km/s, 13 ps, 3.5%; branch 3 at q = (1/7, 0, −1/7), ×2, 30 cm⁻¹, 3.2 km/s, 12 ps, 3.1%; branch 2 at q = (1/7, 1/9, 0), ×4, 27 cm⁻¹, 2.3 km/s, 14 ps, 2.9%; branch 3 at q = (1/7, 1/9, −1/7), ×4, 42 cm⁻¹, 3.4 km/s, 5.7 ps, 2.5%; branch 1 at q = (0, 1/9, 0), ×2, 15 cm⁻¹, 2.1 km/s, 27 ps, 2.5%; branch 3 at q = (0, 0, 1/7), ×2, 29 cm⁻¹, 3.6 km/s, 7.7 ps, 2.4%. The modes nearest Γ also stand for the longer waves that the mesh misses, so their shares, and those of the lowest frequencies, depend on the mesh. The four-phonon rates are sampled at random, so the lifetime and share of a mode that is scattered mostly that way can be far off.", "It would be 54% higher without four-phonon scattering, the same with one isotope of each element, and the same by relaxation times, which treat every collision as resisting the flow. Tunnelling between modes gives 64% of it, or 1.3 W/(m K), which is left out of the shares of the heat above. Our own correction for the longest sound waves, which phono3py's mesh samples poorly, gives 6% of the conductivity. In grains of 100 nm, whose walls scatter every phonon, it is 1.92 W/(m K), or 94% as much. That includes 1.3 W/(m K) of tunnelling, which was calculated again with the walls' scattering added to the modes' widths. Of the heat in those grains, tunnelling aside, half is carried below 42 cm⁻¹ and nine tenths below 217, and the lowest three branches carry 65%. With tunnelling, the conductivity within such a grain is 2.24 W/(m K) along a, 1.54 along b and 2.30 along c. Tunnelling isn't calculated again for the mean values without four-phonon scattering and with one isotope of each element, but is held at 1.3 W/(m K).", "By the fitted force constants, the lowest optical mode at Γ is 55 cm⁻¹, with 90% of its kinetic energy on Cs; and the lowest mode of the waves that double the cell, at q = (0, 0, 1/2), is 42 cm⁻¹, moving the atoms mostly along a, with 90% of its kinetic energy on Cs. A mode can be low because its atoms are heavy, so these shares needn't show which atom is held most loosely.", "At 300 K its phonons are strongly damped. Heat then also shifts their frequencies, which is left out, and can change the value by a third or more. The widths and the four-phonon share may be too high, and the conductivity too low, since the crystal has stiff bonds, with phonons up to 3821 cm⁻¹, and where such bonds swing, as in a molecular ion, this method can overstate four-phonon scattering. Hydrogen's zero-point motion is large, and its effect on the force constants is left out. In our test, r²SCAN gave LiH 1.5 times its measured conductivity, and NaH 3 times a pressed pellet's.", "A separate calculation of its harmonic spectrum, by frozen waves, found no imaginary mode at its own wavevectors.", "The remaining notes are on the crystal's structure and ground state.", "Learned potentials relaxed some other structures of this formula and put them higher, and DFT didn't calculate them, so one may still be lower."]}, "run_times": {"this_property": ["Drawing of randomly displaced supercells: 2 s on 4 vCPUs (Intel Xeon).", "r²SCAN single point, 54 runs: from 7 s (72 atoms, 6 k-points) to 14 s (54 atoms, 18 k-points) on 16 vCPUs (AMD EPYC), summing to 9.0 min.", "r²SCAN single point, 28 runs: from 9 s (54 atoms, 4 k-points) to 21 s (54 atoms, 2×2×2 k-mesh) on 4 vCPUs (AMD EPYC), summing to 6.5 min.", "r²SCAN DFPT permittivity and Born charges with their ground state (18 atoms, 54 k-points, further k-points of its own for the field's response): 11 s on 16 vCPUs (AMD EPYC).", "phono3py and FourPhonon, phonon Boltzmann transport with three-phonon scattering and randomly sampled four-phonon processes, after a fit of force constants to given forces (18 atoms, 441 three-phonon q-points): 9.2 min on 16 vCPUs (Intel Xeon).", "Together these used 5.3 vCPU-hours."]}}